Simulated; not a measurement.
{"formula": "Hf2Au2Zn15", "space_group": "R-3m", "property": "relaxed structure and formation energy", "method": {"name": "r²SCAN", "program": "dft", "known_error": "On alloys and other crystals with few anions or none in our tests, it missed measured formation enthalpies by 0.05 eV per atom and volumes by 1.5% on average. Its competing phases and elements may have used any of our builds. Put on one zero, their energies agreed within 0.13 meV per atom in nine of ten, but about one magnetic run in fifty ended in another state."}, "notes": ["A learned potential took the relaxation's first steps, and DFT finished it. No distortion of lower symmetry was looked for, except any that an order of spins or orbitals brings, so the crystal may be unstable against one.", "The values with spin–orbit coupling rest on a further run, with no atom moved. All the others leave it out.", "The hull is built from a list of measured and predicted phases of these elements, in the same method. Most of those were relaxed by a learned potential and then loosely by DFT, which in a few left the potential's cell as it was.", "In our tests the cohesive energies of 22 transition metals missed by 0.4 eV per atom on average, and a compound carries its elements' errors in proportion.", "The states at the Fermi level are averaged over about 0.1 eV.", "A label such as Zn1 counts that element's sites, in the structure's order.", "The formation energy is relative to hcp Hf, fcc Au and hcp Zn.", "Our list of phases has no other structure of this formula, so none was compared."], "structure": {"cell": {"a": 8.759, "c": 12.829}, "sites": [["Hf", "6c", 0, 0, 0.342], ["Au", "6c", 0, 0, 0.1126], ["Zn", "9d", 0.5, 0, 0.5], ["Zn", "18f", 0.3033, 0, 0], ["Zn", "18h", 0.1591, 0.8409, 0.485]], "relaxed_in": "r²SCAN", "before_relaxation": {"source": "a calculated one from the Alexandria database", "space_group": "R-3m", "cell": {"a": 8.873, "c": 13.003}, "sites": [["Hf", "6c", 0, 0, 0.3425], ["Au", "6c", 0, 0, 0.1142], ["Zn", "9d", 0.5, 0, 0.5], ["Zn", "18f", 0.303, 0, 0], ["Zn", "18h", 0.1586, 0.8414, 0.4837]]}}, "values": {"formation_energy_eV_per_atom": -0.173, "energy_above_hull_meV_per_atom": 22, "cohesive_energy_eV_per_atom": 2.37, "band_gap_eV": 0.0, "states_at_fermi_level_per_eV_per_atom": 0.23, "unenhanced_sommerfeld_coefficient_mJ_per_K2_per_mol_of_atoms": 0.55, "density_g_per_cm3": 10.12, "volume_Å3_per_atom": 14.95, "magnetic_order": "none", "formation_energy_with_spin_orbit_eV_per_atom": -0.176, "band_gap_with_spin_orbit_eV": 0.0, "states_at_fermi_level_with_spin_orbit_per_eV_per_atom": 0.24, "dimensions_of_bonding": 3, "is_polar": false, "nearest_neighbours_Å": {"Zn–Zn": 2.44, "Au–Zn": 2.62, "Hf–Au": 2.94}, "neighbours": {"Hf": "1 Au at 2.94 Å and 18 Zn at 3.03 to 3.38 Å", "Au": "12 Zn (3 at 2.62, 3 at 2.79 and 6 at 3.02 Å), 1 Au at 2.89 Å and 1 Hf at 2.94 Å", "Zn1": "8 Zn (4 at 2.53 and 4 at 2.60 Å), 2 Au at 2.62 Å and 2 Hf at 3.38 Å [icosahedron]", "Zn2": "8 Zn at 2.53 to 2.70 Å, 2 Au at 3.02 Å and 2 Hf at 3.06 Å", "Zn3": "8 Zn (2 at 2.44, 4 at 2.60 and 2 at 2.70 Å), 1 Au at 2.79 Å and 3 Hf (1 at 3.03, 1 at 3.28 and 1 at 3.35 Å) [distorted icosahedron]"}, "lowest_mixture_of_other_formulas": [{"formula": "Hf5Zn39", "space_group": "C2/m", "share_of_atoms": 0.614, "formation_energy_eV_per_atom": -0.155, "structure_is_by_analogy": true}, {"formula": "AuZn3", "space_group": "Pm-3n", "share_of_atoms": 0.279, "formation_energy_eV_per_atom": -0.18, "structure_is_from": "the Materials Project"}, {"formula": "HfAuZn", "space_group": "P-62m", "share_of_atoms": 0.106, "formation_energy_eV_per_atom": -0.469, "structure_is_from": "OQMD"}], "energy_above_that_mixture_meV_per_atom": 22}, "notes_on_the_results": {"notes": ["No lower state came from starting with parallel or opposed spins.", "Its electrons could fill whole bands, but these overlap the next by at least 0.76 eV."]}, "run_times": {"relaxation_and_ground_state": ["The learned potential PET-MAD, first guess at the structure, which DFT may not use (19 atoms): 13 s on 4 vCPUs (AMD EPYC).", "r²SCAN single point, 7 runs (19 atoms): from 14 s (128 k-points, light settings) to 55 s (112 k-points, spin-polarised, light settings) on 4 vCPUs (Intel Xeon), summing to 4.0 min.", "r²SCAN single point, 5 runs: from 18 s (19 atoms, 400 k-points) to 60 s (38 atoms, 64 k-points, spin-polarised, light settings) on 16 vCPUs (Intel Xeon), summing to 3.6 min.", "r²SCAN relaxation (19 atoms, 175 k-points, 5 steps): 22 s on 16 vCPUs (Intel Xeon).", "r²SCAN single point with band energies, 4 runs (19 atoms, 175 k-points): from 26 s (bands at 49 k-points) to 36 s (bands at 77 k-points) on 16 vCPUs (Intel Xeon), summing to 2.2 min.", "r²SCAN single point with density of states (19 atoms, 80 k-points, 640-point k-mesh for the density of states): 21 s on 16 vCPUs (Intel Xeon).", "r²SCAN+SOC single point with density of states (19 atoms, 80 k-points, 640-point k-mesh for the density of states): 71 s on 16 vCPUs (Intel Xeon).", "Together these used 2.3 vCPU-hours."]}}